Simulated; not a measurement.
{"formula": "BaCe(AsO4)2", "space_group": "P-3", "property": "refractive index and optical absorption", "method": {"name": "r²SCAN by independent particles, moved to HSE06's gap, without excitons, local fields, phonons or spin–orbit coupling", "program": "dft", "known_error": "In our tests on 54 crystals with direct gaps over 1.2 eV, it missed the refractive index measured below the gap by 3% on average, while Abbe numbers were about a quarter too high, and absorption near the edge was often only half the measured."}, "notes": ["r²SCAN misplaces the f levels of Ce, so the transitions from or to them are unreliable.", "The onsets share the error of HSE06's gap. In our three tests on gaps that end in an empty f level, HSE06 without spin–orbit coupling lay 0 to 1.1 eV above the measured optical gap.", "The remaining notes are on the crystal's structure and ground state.", "The gap in r²SCAN is typically 20 to 30% too narrow, by our tests."], "caution": "Some of these results are doubtful; see the notes after them.", "values": {"refractive_index_at_long_wavelengths": 1.81, "electronic_permittivity": 3.26, "refractive_index_at_589_nm": 1.85, "refractive_index_at_589_nm_by_polarisation": {"across c": 1.82, "along c": 1.92}, "birefringence_at_long_wavelengths": 0.087, "birefringence_at_589_nm": 0.098, "abbe_number": 20, "onset_of_direct_absorption_at_1_per_μm_eV": 3.62, "onset_above_band_gap_eV": 0.23, "onset_of_direct_absorption_at_10_per_μm_eV": 3.94, "direct_absorption_at_589_nm_per_μm": 0, "efficiency_of_an_ideal_solar_cell_0.5_μm_thick_by_direct_absorption_percent": 0.9}, "structure": {"cell": {"a": 5.458, "c": 7.854}, "sites": [["Ba", "1a", 0, 0, 0], ["Ce", "1b", 0, 0, 0.5], ["As", "2d", "1/3", "2/3", 0.2355], ["O", "2d", "1/3", "2/3", 0.0249], ["O", "6g", 0.0938, 0.3429, 0.3122]], "relaxed_in": "r²SCAN", "starting_structure": "a calculated one from the Alexandria database"}, "ground_state": {"method": "r²SCAN", "program": "dft", "energy_above_hull_meV_per_atom": 35, "magnetic_order": "none"}, "notes_on_the_results": {"notes": ["Every transition is moved up by 1.58 eV, which makes the least direct gap 3.40 eV, as in HSE06. That is also its band gap, to within 0.02 eV.", "The transition across r²SCAN's least direct gap, at Γ, is forbidden or nearly so: its Kane energy 2|p|²/m is under 0.01 eV. No transition at that point up to 3.0 eV higher has a mean Kane energy of 1 eV.", "The polarisations' onsets lie close together: their spread, from where one reaches 1 per μm to where all do, is 0.05 eV.", "Up to 10 eV, the mean ε₂, smoothed by 0.1 eV, has peaks of 2.2 at 4.4 eV, 1.6 at 5.5 eV, 1.4 at 6.2 eV and 3.8 at 9.3 eV.", "Spin–orbit coupling, which is left out, narrows the least direct gap by 0.13 eV, and may move the onsets by as much."]}, "run_times": {"this_property": ["HSE06 single point with band energies (12 atoms, 48 k-points, bands at 4 k-points): 2.0 min on 16 vCPUs (Intel Xeon).", "r²SCAN single point with independent-particle optics (12 atoms, 81 k-points, 109 bands, k·p interpolation between the k-points): 61 s on 4 vCPUs (Intel Xeon).", "r²SCAN single point with independent-particle optics (12 atoms, 81 k-points, 1 k-point for the optics, 36 empty bands): 19 s on 4 vCPUs (Intel Xeon).", "Together these used 37 vCPU-minutes."]}}